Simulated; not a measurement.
{"material": "amorphous Al₀.₆Ca₀.₄O₁.₃ on GaN", "family": "amorphous insulators on GaN and silicon carbide", "design": {"channel": "GaN", "host": "Al", "guest": "Ca", "share": 0.4, "nitrogen": 0}, "what": "one periodic stack of amorphous Al₀.₆Ca₀.₄O₁.₃ and GaN(0001), with two interfaces", "formula": "Al32Ca21Ga120H18N120O78", "method": "Quenched from the melt with the learned potential PET-MAD, and partly relaxed in r²SCAN with the channel's inner planes held. The barriers use this stack's line-up, HSE06 edges for the channel, and dielectric-dependent PBE0 edges for the vibrating glass. The channel is two mirrored halves, whose backs are capped with hydrogen and face each other across a gap.", "check_against_measurements": {"summary": "Barriers for holes were compared with 18 photoemission values from three groups, mostly of simple oxides on GaN. A change of insulator within one group's values was 0.63 eV off, against 1.03 eV for predicting no change, but among the metal oxides alone it was hardly better than predicting no change. Barriers for electrons failed the same check (1.6 eV off, no better than no change), and oxynitrides, the interface's own dipole and the other properties are unchecked.", "properties": {"barrier for holes": {"bar": "missed, with an error in a change of 0.63 eV, where 0.5 was allowed and predicting no change gives 1.03", "least_change_taken_as_resolved": "0.65 eV"}}, "failed": {"barrier for electrons": "an error in a change of 1.63 eV, against a bar of 0.50 and 1.60 for predicting no change"}}, "known_limit": "Against 12 measured cases on GaN and SiC, ten of this method's conduction edges were within about 0.8 eV, as often high as low. MgO's was about 3 eV too low, and that of an oxide of Al and Ti 1.5 eV too high. So a change in the barrier for electrons between insulators was no better than predicting none.", "caveats": ["By our own rule, a cell is partly crystallised if its cations' strongest Bragg peak is over half a perfect crystal's. Glassy ones have 0.15 to 0.4 of it, and some lie between.", "The hybrid's gaps of these glasses can miss those of real films by about 2 eV either way. Silica's is 9.9 eV against a measured 8.9 (Afanas'ev and Stesmans, 2000), and MgO's barriers on GaN are 2.3 eV for holes and 0.1 for electrons, against a measured 1.2 and 2.8 (Supardan and colleagues, 2019)."], "against_photoemission": "This very pair wasn't compared. In the check's Al₂O₃ on GaN, the insulator's conduction edge over the channel's valence edge is 0.13 eV above the median of 3 series of measurements (whose values span 0.8 eV), and the barrier for holes is within 0.1 eV of the median of 2 series of measurements (whose values span 0.8 eV). In the check's Al₀.₆₄Ti₀.₃₆O₁.₆₈ on GaN, the insulator's conduction edge over the channel's valence edge is 1.55 eV above one group's measured value, and the barrier for holes is 0.66 eV above one group's measured value. This design may miss by another amount.", "quench_ps": 13.8, "partly_crystallised": false, "strongest_bragg_peak_of_the_cations": 0.207, "barriers_ev": {"electrons": 2.203, "holes": 1.159}, "r2scan_gap_at_one_k_point_ev": 2.216, "largest_force_left_ev_angstrom": 0.08, "structure_from_learned_potential": {"lattice_angstrom": [[9.567, 5.524, 0.0], [-9.567, 5.524, 0.0], [0.0, 0.0, 47.777]], "sites_fractional": [["Ga", 0.009, 0.5051, 0.5884], ["Ga", 0.1771, 0.8488, 0.5866], ["Ga", 0.0042, 0.0004, 0.5808], ["Ga", 0.1714, 0.3378, 0.587], ["Ga", 0.3417, 0.672, 0.5856], ["Ga", 0.3399, 0.1691, 0.5878], ["Ga", 0.5076, 0.5067, 0.5867], ["Ga", 0.6739, 0.8354, 0.5884], ["Ga", 0.5069, 0.0044, 0.5862], ["Ga", 0.6715, 0.3363, 0.5885], ["Ga", 0.8376, 0.6683, 0.5882], ["Ga", 0.8378, 0.1693, 0.5913], ["N", 0.1733, 0.6757, 0.5746], ["N", 0.3434, 0.0087, 0.5722], ["N", 0.1721, 0.1695, 0.5747], ["N", 0.3395, 0.5035, 0.5733], ["N", 0.5094, 0.8376, 0.5737], ["N", 0.5048, 0.3377, 0.5741], ["N", 0.6736, 0.6707, 0.5734], ["N", 0.838, 0.0042, 0.5745], ["N", 0.6741, 0.1713, 0.5747], ["N", 0.8404, 0.5028, 0.5751], ["N", 0.0024, 0.8332, 0.573], ["N", 0.0027, 0.3353, 0.5746], ["Ga", 0.167, 0.6675, 0.5332], ["Ga", 0.3348, 0.0013, 0.5323], ["Ga", 0.1693, 0.1687, 0.5324], ["Ga", 0.3346, 0.5005, 0.5326], ["Ga", 0.5014, 0.834, 0.5328], ["Ga", 0.5012, 0.334, 0.5333], ["Ga", 0.6676, 0.6672, 0.533], ["Ga", 0.8319, 0.0009, 0.5328], ["Ga", 0.6681, 0.1678, 0.5336], ["Ga", 0.8341, 0.5, 0.5337], ["Ga", 0.9997, 0.8313, 0.532], ["Ga", 0.9993, 0.3331, 0.5337], ["N", 0.0, 0.5, 0.5195], ["N", 0.1667, 0.8333, 0.5195], ["N", 0.0, 0.0, 0.5195], ["N", 0.1667, 0.3333, 0.5195], ["N", 0.3333, 0.6667, 0.5195], ["N", 0.3333, 0.1667, 0.5195], ["N", 0.5, 0.5, 0.5195], ["N", 0.6667, 0.8333, 0.5195], ["N", 0.5, 0.0, 0.5195], ["N", 0.6667, 0.3333, 0.5195], ["N", 0.8333, 0.6667, 0.5195], ["N", 0.8333, 0.1667, 0.5195], ["Ga", 0.0, 0.5, 0.4785], ["Ga", 0.1667, 0.8333, 0.4785], ["Ga", 0.0, 0.0, 0.4785], ["Ga", 0.1667, 0.3333, 0.4785], ["Ga", 0.3333, 0.6667, 0.4785], ["Ga", 0.3333, 0.1667, 0.4785], ["Ga", 0.5, 0.5, 0.4785], ["Ga", 0.6667, 0.8333, 0.4785], ["Ga", 0.5, 0.0, 0.4785], ["Ga", 0.6667, 0.3333, 0.4785], ["Ga", 0.8333, 0.6667, 0.4785], ["Ga", 0.8333, 0.1667, 0.4785], ["N", 0.1667, 0.6667, 0.4651], ["N", 0.3333, 1.0, 0.4651], ["N", 0.1667, 0.1667, 0.4651], ["N", 0.3333, 0.5, 0.4651], ["N", 0.5, 0.8333, 0.4651], ["N", 0.5, 0.3333, 0.4651], ["N", 0.6667, 0.6667, 0.4651], ["N", 0.8333, 1.0, 0.4651], ["N", 0.6667, 0.1667, 0.4651], ["N", 0.8333, 0.5, 0.4651], ["N", 0.0, 0.8333, 0.4651], ["N", 1.0, 0.3333, 0.4651], ["Ga", 0.1667, 0.6667, 0.4242], ["Ga", 0.3333, 1.0, 0.4242], ["Ga", 0.1667, 0.1667, 0.4242], ["Ga", 0.3333, 0.5, 0.4242], ["Ga", 0.5, 0.8333, 0.4242], ["Ga", 0.5, 0.3333, 0.4242], ["Ga", 0.6667, 0.6667, 0.4242], ["Ga", 0.8333, 1.0, 0.4242], ["Ga", 0.6667, 0.1667, 0.4242], ["Ga", 0.8333, 0.5, 0.4242], ["Ga", 0.0, 0.8333, 0.4242], ["Ga", 1.0, 0.3333, 0.4242], ["N", 0.0, 0.5, 0.4108], ["N", 0.1667, 0.8333, 0.4108], ["N", 0.0, 0.0, 0.4108], ["N", 0.1667, 0.3333, 0.4108], ["N", 0.3333, 0.6667, 0.4108], ["N", 0.3333, 0.1667, 0.4108], ["N", 0.5, 0.5, 0.4108], ["N", 0.6667, 0.8333, 0.4108], ["N", 0.5, 0.0, 0.4108], ["N", 0.6667, 0.3333, 0.4108], ["N", 0.8333, 0.6667, 0.4108], ["N", 0.8333, 0.1667, 0.4108], ["Ga", 0.0, 0.5, 0.3698], ["Ga", 0.1667, 0.8333, 0.3698], ["Ga", 0.0, 0.0, 0.3698], ["Ga", 0.1667, 0.3333, 0.3698], ["Ga", 0.3333, 0.6667, 0.3698], ["Ga", 0.3333, 0.1667, 0.3698], ["Ga", 0.5, 0.5, 0.3698], ["Ga", 0.6667, 0.8333, 0.3698], ["Ga", 0.5, 0.0, 0.3698], ["Ga", 0.6667, 0.3333, 0.3698], ["Ga", 0.8333, 0.6667, 0.3698], ["Ga", 0.8333, 0.1667, 0.3698], ["N", 0.1667, 0.6667, 0.3564], ["N", 0.3333, 1.0, 0.3564], ["N", 0.1667, 0.1667, 0.3564], ["N", 0.3333, 0.5, 0.3564], ["N", 0.5, 0.8333, 0.3564], ["N", 0.5, 0.3333, 0.3564], ["N", 0.6667, 0.6667, 0.3564], ["N", 0.8333, 1.0, 0.3564], ["N", 0.6667, 0.1667, 0.3564], ["N", 0.8333, 0.5, 0.3564], ["N", 0.0, 0.8333, 0.3564], ["N", 1.0, 0.3333, 0.3564], ["H", 0.3333, 1.0, 0.3351], ["H", 0.1667, 0.1667, 0.3351], ["H", 0.3333, 0.5, 0.3351], ["H", 0.5, 0.8333, 0.3351], ["H", 0.6667, 0.6667, 0.3351], ["H", 0.6667, 0.1667, 0.3351], ["H", 0.8333, 0.5, 0.3351], ["H", 0.0, 0.8333, 0.3351], ["H", 1.0, 0.3333, 0.3351], ["Ga", 0.0007, 0.4987, 0.0025], ["Ga", 0.1643, 0.8308, 0.9999], ["Ga", 0.9933, 0.9893, 0.0029], ["Ga", 0.1631, 0.3289, 0.9993], ["Ga", 0.3299, 0.6688, 0.9989], ["Ga", 0.3274, 0.1632, 0.9991], ["Ga", 0.4935, 0.493, 0.9962], ["Ga", 0.6628, 0.8269, 0.9997], ["Ga", 0.497, 0.9957, 0.9977], ["Ga", 0.6623, 0.3288, 1.0], ["Ga", 0.8289, 0.6602, 0.0027], ["Ga", 0.8347, 0.1615, 0.9976], ["N", 0.1656, 0.6673, 0.0143], ["N", 0.3328, 0.9996, 0.0129], ["N", 0.1598, 0.1614, 0.0137], ["N", 0.3294, 0.4981, 0.0115], ["N", 0.4993, 0.8318, 0.0129], ["N", 0.495, 0.3294, 0.0123], ["N", 0.6588, 0.6571, 0.0131], ["N", 0.8288, 0.995, 0.0135], ["N", 0.667, 0.162, 0.0113], ["N", 0.8295, 0.4943, 0.0145], ["N", 0.9972, 0.8264, 0.0145], ["N", 0.9975, 0.328, 0.013], ["Ga", 0.1674, 0.6675, 0.0547], ["Ga", 0.334, 0.0005, 0.0538], ["Ga", 0.1665, 0.1667, 0.0545], ["Ga", 0.3334, 0.5002, 0.0532], ["Ga", 0.4999, 0.8335, 0.0538], ["Ga", 0.4993, 0.3335, 0.0536], ["Ga", 0.6645, 0.6648, 0.054], ["Ga", 0.8322, 0.9997, 0.0544], ["Ga", 0.6668, 0.1655, 0.0533], ["Ga", 0.8326, 0.4989, 0.055], ["Ga", 0.0004, 0.8324, 0.0552], ["Ga", 0.9996, 0.3317, 0.0541], ["N", 0.0, 0.5, 0.0678], ["N", 0.1667, 0.8333, 0.0678], ["N", 0.0, 0.0, 0.0678], ["N", 0.1667, 0.3333, 0.0678], ["N", 0.3333, 0.6667, 0.0678], ["N", 0.3333, 0.1667, 0.0678], ["N", 0.5, 0.5, 0.0678], ["N", 0.6667, 0.8333, 0.0678], ["N", 0.5, 0.0, 0.0678], ["N", 0.6667, 0.3333, 0.0678], ["N", 0.8333, 0.6667, 0.0678], ["N", 0.8333, 0.1667, 0.0678], ["Ga", 0.0, 0.5, 0.1087], ["Ga", 0.1667, 0.8333, 0.1087], ["Ga", 0.0, 0.0, 0.1087], ["Ga", 0.1667, 0.3333, 0.1087], ["Ga", 0.3333, 0.6667, 0.1087], ["Ga", 0.3333, 0.1667, 0.1087], ["Ga", 0.5, 0.5, 0.1087], ["Ga", 0.6667, 0.8333, 0.1087], ["Ga", 0.5, 0.0, 0.1087], ["Ga", 0.6667, 0.3333, 0.1087], ["Ga", 0.8333, 0.6667, 0.1087], ["Ga", 0.8333, 0.1667, 0.1087], ["N", 0.1667, 0.6667, 0.1221], ["N", 0.3333, 1.0, 0.1221], ["N", 0.1667, 0.1667, 0.1221], ["N", 0.3333, 0.5, 0.1221], ["N", 0.5, 0.8333, 0.1221], ["N", 0.5, 0.3333, 0.1221], ["N", 0.6667, 0.6667, 0.1221], ["N", 0.8333, 1.0, 0.1221], ["N", 0.6667, 0.1667, 0.1221], ["N", 0.8333, 0.5, 0.1221], ["N", 0.0, 0.8333, 0.1221], ["N", 1.0, 0.3333, 0.1221], ["Ga", 0.1667, 0.6667, 0.1631], ["Ga", 0.3333, 1.0, 0.1631], ["Ga", 0.1667, 0.1667, 0.1631], ["Ga", 0.3333, 0.5, 0.1631], ["Ga", 0.5, 0.8333, 0.1631], ["Ga", 0.5, 0.3333, 0.1631], ["Ga", 0.6667, 0.6667, 0.1631], ["Ga", 0.8333, 1.0, 0.1631], ["Ga", 0.6667, 0.1667, 0.1631], ["Ga", 0.8333, 0.5, 0.1631], ["Ga", 0.0, 0.8333, 0.1631], ["Ga", 1.0, 0.3333, 0.1631], ["N", 0.0, 0.5, 0.1765], ["N", 0.1667, 0.8333, 0.1765], ["N", 0.0, 0.0, 0.1765], ["N", 0.1667, 0.3333, 0.1765], ["N", 0.3333, 0.6667, 0.1765], ["N", 0.3333, 0.1667, 0.1765], ["N", 0.5, 0.5, 0.1765], ["N", 0.6667, 0.8333, 0.1765], ["N", 0.5, 0.0, 0.1765], ["N", 0.6667, 0.3333, 0.1765], ["N", 0.8333, 0.6667, 0.1765], ["N", 0.8333, 0.1667, 0.1765], ["Ga", 0.0, 0.5, 0.2174], ["Ga", 0.1667, 0.8333, 0.2174], ["Ga", 0.0, 0.0, 0.2174], ["Ga", 0.1667, 0.3333, 0.2174], ["Ga", 0.3333, 0.6667, 0.2174], ["Ga", 0.3333, 0.1667, 0.2174], ["Ga", 0.5, 0.5, 0.2174], ["Ga", 0.6667, 0.8333, 0.2174], ["Ga", 0.5, 0.0, 0.2174], ["Ga", 0.6667, 0.3333, 0.2174], ["Ga", 0.8333, 0.6667, 0.2174], ["Ga", 0.8333, 0.1667, 0.2174], ["N", 0.1667, 0.6667, 0.2308], ["N", 0.3333, 1.0, 0.2308], ["N", 0.1667, 0.1667, 0.2308], ["N", 0.3333, 0.5, 0.2308], ["N", 0.5, 0.8333, 0.2308], ["N", 0.5, 0.3333, 0.2308], ["N", 0.6667, 0.6667, 0.2308], ["N", 0.8333, 1.0, 0.2308], ["N", 0.6667, 0.1667, 0.2308], ["N", 0.8333, 0.5, 0.2308], ["N", 0.0, 0.8333, 0.2308], ["N", 1.0, 0.3333, 0.2308], ["H", 0.3333, 1.0, 0.2522], ["H", 0.1667, 0.1667, 0.2522], ["H", 0.3333, 0.5, 0.2522], ["H", 0.5, 0.8333, 0.2522], ["H", 0.6667, 0.6667, 0.2522], ["H", 0.6667, 0.1667, 0.2522], ["H", 0.8333, 0.5, 0.2522], ["H", 0.0, 0.8333, 0.2522], ["H", 1.0, 0.3333, 0.2522], ["O", 0.5287, 0.8389, 0.6742], ["O", 0.7829, 0.8008, 0.8505], ["O", 0.0051, 0.5524, 0.8231], ["Ca", 0.8271, 0.6274, 0.7679], ["O", 0.3576, 0.1195, 0.762], ["Ca", 0.1532, 0.5326, 0.9326], ["O", 0.4481, 0.9378, 0.7959], ["O", 0.4252, 0.0921, 0.6742], ["Ca", 0.4565, 0.625, 0.6955], ["Ca", 0.4154, 0.7434, 0.8191], ["Al", 0.9666, 0.1888, 0.7977], ["O", 0.0878, 0.0945, 0.9207], ["O", 0.8285, 0.2018, 0.8156], ["O", 0.7752, 0.0502, 0.8656], ["O", 0.2991, 0.464, 0.914], ["O", 0.8366, 0.6564, 0.9627], ["O", 0.9772, 0.9611, 0.9624], ["Ca", 0.673, 0.1646, 0.934], ["O", 0.91, 0.2991, 0.6935], ["Al", 0.3422, 0.0065, 0.6424], ["Ca", 0.7614, 0.3711, 0.8089], ["Ca", 0.8351, 0.3346, 0.6524], ["Al", 0.2773, 0.7154, 0.879], ["Al", 0.104, 0.0235, 0.6999], ["O", 0.6812, 0.8198, 0.6265], ["O", 0.8292, 0.1576, 0.629], ["O", 0.0913, 0.5902, 0.8853], ["Ca", 0.4937, 0.681, 0.9321], ["Al", 0.0382, 0.7183, 0.7108], ["Al", 0.0364, 0.9837, 0.8007], ["O", 0.0394, 0.5165, 0.6276], ["Ca", 0.7924, 0.9932, 0.6634], ["O", 0.6011, 0.6118, 0.7345], ["O", 0.4636, 0.4723, 0.9574], ["O", 0.9107, 0.4742, 0.7711], ["Ca", 0.1204, 0.136, 0.8731], ["O", 0.7722, 0.7525, 0.9128], ["O", 0.8346, 0.4621, 0.9177], ["O", 0.1377, 0.152, 0.7848], ["O", 0.2244, 0.6532, 0.7812], ["O", 0.8772, 0.6837, 0.7244], ["Al", 0.6906, 0.676, 0.6408], ["O", 0.1896, 0.3642, 0.6247], ["O", 0.3224, 0.6974, 0.9613], ["O", 0.286, 0.8129, 0.8501], ["O", 0.3456, 0.7721, 0.9124], ["O", 0.1806, 0.7639, 0.7334], ["Al", 0.193, 0.5129, 0.6386], ["Al", 0.3297, 0.8673, 0.9418], ["O", 0.9617, 0.0575, 0.824], ["O", 0.0185, 0.5856, 0.6876], ["O", 0.2743, 0.1738, 0.7081], ["O", 0.6783, 0.8061, 0.962], ["O", 0.5437, 0.515, 0.6258], ["Al", 0.6275, 0.0657, 0.8025], ["O", 0.1819, 0.9197, 0.6215], ["O", 0.3459, 0.6635, 0.625], ["O", 0.071, 0.0338, 0.7359], ["Al", 0.7548, 0.1826, 0.8521], ["O", 0.0927, 0.8673, 0.6901], ["Ca", 0.0886, 0.4342, 0.8496], ["Ca", 0.2136, 0.2686, 0.6643], ["Al", 0.1745, 0.0112, 0.9427], ["O", 0.4709, 0.3654, 0.6735], ["Al", 0.4474, 0.2286, 0.6963], ["O", 0.2109, 0.4868, 0.6746], ["O", 0.3673, 0.275, 0.91], ["O", 0.6861, 0.3518, 0.9617], ["O", 0.3689, 0.1883, 0.6267], ["Al", 0.7358, 0.6838, 0.878], ["O", 0.0908, 0.3738, 0.801], ["O", 0.1214, 0.4789, 0.7316], ["Ca", 0.5981, 0.4119, 0.9148], ["Al", 0.3684, 0.479, 0.8786], ["Ca", 0.8486, 0.2847, 0.7408], ["Al", 0.2385, 0.1755, 0.75], ["Al", 0.7834, 0.9473, 0.8383], ["O", 0.6609, 0.921, 0.8108], ["O", 0.8416, 0.6816, 0.6268], ["O", 0.6523, 0.188, 0.7742], ["O", 0.8402, 0.605, 0.8702], ["O", 0.5597, 0.1971, 0.8999], ["O", 0.898, 0.8675, 0.7782], ["Ca", 0.3831, 0.8983, 0.7013], ["Al", 0.4313, 0.8232, 0.6447], ["O", 0.0228, 0.0719, 0.6749], ["O", 0.9952, 0.5084, 0.9645], ["O", 0.1763, 0.8604, 0.9615], ["O", 0.2875, 0.1682, 0.9616], ["O", 0.4819, 0.5923, 0.7879], ["Ca", 0.5907, 0.7971, 0.7622], ["Al", 0.3796, 0.129, 0.8974], ["O", 0.3423, 0.614, 0.8633], ["O", 0.7764, 0.8832, 0.7262], ["O", 0.2759, 0.0787, 0.8673], ["O", 0.3389, 0.3578, 0.7542], ["Al", 0.005, 0.133, 0.948], ["O", 0.6959, 0.6976, 0.6775], ["Al", 0.0657, 0.4589, 0.697], ["O", 0.6041, 0.4135, 0.7742], ["Al", 0.908, 0.9822, 0.7506], ["O", 0.1345, 0.9104, 0.8112], ["O", 0.6037, 0.1551, 0.8334], ["O", 0.5707, 0.2552, 0.722], ["Al", 0.31, 0.334, 0.9392], ["O", 0.2859, 0.9833, 0.9199], ["O", 0.4094, 0.7334, 0.7312], ["Al", 0.5045, 0.4926, 0.7614], ["Al", 0.5167, 0.3494, 0.6394], ["Ca", 0.0514, 0.7323, 0.6499], ["O", 0.6634, 0.3427, 0.6274], ["Ca", 0.2551, 0.8898, 0.7745], ["Al", 0.0596, 0.5154, 0.7915], ["Ca", 0.2935, 0.3712, 0.8039], ["O", 0.1475, 0.3043, 0.9591], ["O", 0.474, 0.9762, 0.624], ["O", 0.2869, 0.8286, 0.659], ["Al", 0.8184, 0.7957, 0.9472], ["Al", 0.2384, 0.6438, 0.7443], ["Al", 0.7487, 0.7205, 0.7129], ["Ca", 0.3663, 0.0252, 0.8332], ["O", 0.8588, 0.1467, 0.9583], ["Al", 0.9019, 0.5007, 0.8844], ["O", 0.2491, 0.3496, 0.8543], ["Al", 0.5397, 0.2392, 0.7581], ["Al", 0.8459, 0.5037, 0.9525], ["O", 0.8887, 0.1202, 0.7644], ["Ca", 0.0531, 0.748, 0.8456], ["O", 0.5531, 0.5523, 0.8829], ["O", 0.8615, 0.3467, 0.8663], ["O", 0.4893, 0.9918, 0.9589]]}, "structure_after_r2scan": {"lattice_angstrom": [[9.567, 5.524, 0.0], [-9.567, 5.524, 0.0], [0.0, 0.0, 47.777]], "sites_fractional": [["Ga", 0.0079, 0.5049, 0.5884], ["Ga", 0.1757, 0.8483, 0.5868], ["Ga", 0.0042, 0.0002, 0.5818], ["Ga", 0.1705, 0.3379, 0.5874], ["Ga", 0.341, 0.672, 0.586], ["Ga", 0.3393, 0.1689, 0.5878], ["Ga", 0.5065, 0.5062, 0.5869], ["Ga", 0.6729, 0.8352, 0.5886], ["Ga", 0.5052, 0.0037, 0.5866], ["Ga", 0.6701, 0.3361, 0.5887], ["Ga", 0.8358, 0.6681, 0.5885], ["Ga", 0.8368, 0.1693, 0.5914], ["N", 0.173, 0.6756, 0.5747], ["N", 0.3423, 0.0083, 0.5723], ["N", 0.1715, 0.1697, 0.5748], ["N", 0.3389, 0.5038, 0.5735], ["N", 0.5083, 0.8374, 0.5739], ["N", 0.5041, 0.3378, 0.574], ["N", 0.6724, 0.6705, 0.5734], ["N", 0.8379, 0.0039, 0.5748], ["N", 0.6724, 0.1708, 0.5748], ["N", 0.8393, 0.5027, 0.5752], ["N", 0.0013, 0.8328, 0.5731], ["N", 0.0023, 0.3355, 0.5746], ["Ga", 0.167, 0.6676, 0.5334], ["Ga", 0.3349, 0.0013, 0.5324], ["Ga", 0.1689, 0.1686, 0.5327], ["Ga", 0.3345, 0.5006, 0.5329], ["Ga", 0.5013, 0.8341, 0.5331], ["Ga", 0.5011, 0.3341, 0.5333], ["Ga", 0.6675, 0.6673, 0.5331], ["Ga", 0.8321, 0.0009, 0.5332], ["Ga", 0.6678, 0.1677, 0.5338], ["Ga", 0.834, 0.5, 0.5338], ["Ga", 0.9995, 0.8314, 0.5322], ["Ga", 0.9992, 0.3331, 0.5338], ["N", 0.0, 0.5, 0.5195], ["N", 0.1667, 0.8333, 0.5195], ["N", 0.0, 0.0, 0.5195], ["N", 0.1667, 0.3333, 0.5195], ["N", 0.3333, 0.6667, 0.5195], ["N", 0.3333, 0.1667, 0.5195], ["N", 0.5, 0.5, 0.5195], ["N", 0.6667, 0.8333, 0.5195], ["N", 0.5, 0.0, 0.5195], ["N", 0.6667, 0.3333, 0.5195], ["N", 0.8333, 0.6667, 0.5195], ["N", 0.8333, 0.1667, 0.5195], ["Ga", 0.0, 0.5, 0.4785], ["Ga", 0.1667, 0.8333, 0.4785], ["Ga", 0.0, 0.0, 0.4785], ["Ga", 0.1667, 0.3333, 0.4785], ["Ga", 0.3333, 0.6667, 0.4785], ["Ga", 0.3333, 0.1667, 0.4785], ["Ga", 0.5, 0.5, 0.4785], ["Ga", 0.6667, 0.8333, 0.4785], ["Ga", 0.5, 0.0, 0.4785], ["Ga", 0.6667, 0.3333, 0.4785], ["Ga", 0.8333, 0.6667, 0.4785], ["Ga", 0.8333, 0.1667, 0.4785], ["N", 0.1667, 0.6667, 0.4651], ["N", 0.3333, 1.0, 0.4651], ["N", 0.1667, 0.1667, 0.4651], ["N", 0.3333, 0.5, 0.4651], ["N", 0.5, 0.8333, 0.4651], ["N", 0.5, 0.3333, 0.4651], ["N", 0.6667, 0.6667, 0.4651], ["N", 0.8333, 1.0, 0.4651], ["N", 0.6667, 0.1667, 0.4651], ["N", 0.8333, 0.5, 0.4651], ["N", 0.0, 0.8333, 0.4651], ["N", 1.0, 0.3333, 0.4651], ["Ga", 0.1667, 0.6667, 0.4242], ["Ga", 0.3333, 1.0, 0.4242], ["Ga", 0.1667, 0.1667, 0.4242], ["Ga", 0.3333, 0.5, 0.4242], ["Ga", 0.5, 0.8333, 0.4242], ["Ga", 0.5, 0.3333, 0.4242], ["Ga", 0.6667, 0.6667, 0.4242], ["Ga", 0.8333, 1.0, 0.4242], ["Ga", 0.6667, 0.1667, 0.4242], ["Ga", 0.8333, 0.5, 0.4242], ["Ga", 0.0, 0.8333, 0.4242], ["Ga", 1.0, 0.3333, 0.4242], ["N", 0.0, 0.5, 0.4108], ["N", 0.1667, 0.8333, 0.4108], ["N", 0.0, 0.0, 0.4108], ["N", 0.1667, 0.3333, 0.4108], ["N", 0.3333, 0.6667, 0.4108], ["N", 0.3333, 0.1667, 0.4108], ["N", 0.5, 0.5, 0.4108], ["N", 0.6667, 0.8333, 0.4108], ["N", 0.5, 0.0, 0.4108], ["N", 0.6667, 0.3333, 0.4108], ["N", 0.8333, 0.6667, 0.4108], ["N", 0.8333, 0.1667, 0.4108], ["Ga", 0.0, 0.5, 0.3698], ["Ga", 0.1667, 0.8333, 0.3698], ["Ga", 0.0, 0.0, 0.3698], ["Ga", 0.1667, 0.3333, 0.3698], ["Ga", 0.3333, 0.6667, 0.3698], ["Ga", 0.3333, 0.1667, 0.3698], ["Ga", 0.5, 0.5, 0.3698], ["Ga", 0.6667, 0.8333, 0.3698], ["Ga", 0.5, 0.0, 0.3698], ["Ga", 0.6667, 0.3333, 0.3698], ["Ga", 0.8333, 0.6667, 0.3698], ["Ga", 0.8333, 0.1667, 0.3698], ["N", 0.1667, 0.6667, 0.3564], ["N", 0.3333, 1.0, 0.3564], ["N", 0.1667, 0.1667, 0.3564], ["N", 0.3333, 0.5, 0.3564], ["N", 0.5, 0.8333, 0.3564], ["N", 0.5, 0.3333, 0.3564], ["N", 0.6667, 0.6667, 0.3564], ["N", 0.8333, 1.0, 0.3564], ["N", 0.6667, 0.1667, 0.3564], ["N", 0.8333, 0.5, 0.3564], ["N", 0.0, 0.8333, 0.3564], ["N", 1.0, 0.3333, 0.3564], ["H", 0.3333, 1.0, 0.3351], ["H", 0.1667, 0.1667, 0.3351], ["H", 0.3333, 0.5, 0.3351], ["H", 0.5, 0.8333, 0.3351], ["H", 0.6667, 0.6667, 0.3351], ["H", 0.6667, 0.1667, 0.3351], ["H", 0.8333, 0.5, 0.3351], ["H", 0.0, 0.8333, 0.3351], ["H", 1.0, 0.3333, 0.3351], ["Ga", 0.9991, 0.4991, 0.0025], ["Ga", 0.1629, 0.8314, 0.9998], ["Ga", 0.9921, 0.9897, 0.0029], ["Ga", 0.1614, 0.329, 0.9995], ["Ga", 0.3284, 0.6692, 0.9987], ["Ga", 0.3254, 0.1635, 0.9992], ["Ga", 0.4917, 0.4939, 0.9964], ["Ga", 0.6615, 0.8275, 0.9995], ["Ga", 0.4949, 0.9955, 0.9974], ["Ga", 0.6599, 0.3288, 0.0006], ["Ga", 0.8275, 0.6606, 0.0027], ["Ga", 0.8326, 0.1619, 0.9977], ["N", 0.1643, 0.6678, 0.0143], ["N", 0.3314, 0.9998, 0.0128], ["N", 0.158, 0.1615, 0.0139], ["N", 0.3277, 0.4985, 0.0117], ["N", 0.4982, 0.8323, 0.0127], ["N", 0.4928, 0.3299, 0.0125], ["N", 0.658, 0.658, 0.0131], ["N", 0.8276, 0.9953, 0.0135], ["N", 0.6649, 0.1616, 0.0115], ["N", 0.8282, 0.495, 0.0147], ["N", 0.9959, 0.8268, 0.0145], ["N", 0.9959, 0.3285, 0.0131], ["Ga", 0.1673, 0.6676, 0.0546], ["Ga", 0.3339, 0.0005, 0.0537], ["Ga", 0.1662, 0.1666, 0.0545], ["Ga", 0.3331, 0.5003, 0.0532], ["Ga", 0.4998, 0.8336, 0.0536], ["Ga", 0.4988, 0.3335, 0.0536], ["Ga", 0.6643, 0.665, 0.054], ["Ga", 0.8319, 0.9997, 0.0543], ["Ga", 0.6664, 0.1652, 0.0533], ["Ga", 0.8326, 0.4992, 0.055], ["Ga", 0.0003, 0.8324, 0.0551], ["Ga", 0.9995, 0.3319, 0.0541], ["N", 0.0, 0.5, 0.0678], ["N", 0.1667, 0.8333, 0.0678], ["N", 0.0, 0.0, 0.0678], ["N", 0.1667, 0.3333, 0.0678], ["N", 0.3333, 0.6667, 0.0678], ["N", 0.3333, 0.1667, 0.0678], ["N", 0.5, 0.5, 0.0678], ["N", 0.6667, 0.8333, 0.0678], ["N", 0.5, 0.0, 0.0678], ["N", 0.6667, 0.3333, 0.0678], ["N", 0.8333, 0.6667, 0.0678], ["N", 0.8333, 0.1667, 0.0678], ["Ga", 0.0, 0.5, 0.1087], ["Ga", 0.1667, 0.8333, 0.1087], ["Ga", 0.0, 0.0, 0.1087], ["Ga", 0.1667, 0.3333, 0.1087], ["Ga", 0.3333, 0.6667, 0.1087], ["Ga", 0.3333, 0.1667, 0.1087], ["Ga", 0.5, 0.5, 0.1087], ["Ga", 0.6667, 0.8333, 0.1087], ["Ga", 0.5, 0.0, 0.1087], ["Ga", 0.6667, 0.3333, 0.1087], ["Ga", 0.8333, 0.6667, 0.1087], ["Ga", 0.8333, 0.1667, 0.1087], ["N", 0.1667, 0.6667, 0.1221], ["N", 0.3333, 1.0, 0.1221], ["N", 0.1667, 0.1667, 0.1221], ["N", 0.3333, 0.5, 0.1221], ["N", 0.5, 0.8333, 0.1221], ["N", 0.5, 0.3333, 0.1221], ["N", 0.6667, 0.6667, 0.1221], ["N", 0.8333, 1.0, 0.1221], ["N", 0.6667, 0.1667, 0.1221], ["N", 0.8333, 0.5, 0.1221], ["N", 0.0, 0.8333, 0.1221], ["N", 1.0, 0.3333, 0.1221], ["Ga", 0.1667, 0.6667, 0.1631], ["Ga", 0.3333, 1.0, 0.1631], ["Ga", 0.1667, 0.1667, 0.1631], ["Ga", 0.3333, 0.5, 0.1631], ["Ga", 0.5, 0.8333, 0.1631], ["Ga", 0.5, 0.3333, 0.1631], ["Ga", 0.6667, 0.6667, 0.1631], ["Ga", 0.8333, 1.0, 0.1631], ["Ga", 0.6667, 0.1667, 0.1631], ["Ga", 0.8333, 0.5, 0.1631], ["Ga", 0.0, 0.8333, 0.1631], ["Ga", 1.0, 0.3333, 0.1631], ["N", 0.0, 0.5, 0.1765], ["N", 0.1667, 0.8333, 0.1765], ["N", 0.0, 0.0, 0.1765], ["N", 0.1667, 0.3333, 0.1765], ["N", 0.3333, 0.6667, 0.1765], ["N", 0.3333, 0.1667, 0.1765], ["N", 0.5, 0.5, 0.1765], ["N", 0.6667, 0.8333, 0.1765], ["N", 0.5, 0.0, 0.1765], ["N", 0.6667, 0.3333, 0.1765], ["N", 0.8333, 0.6667, 0.1765], ["N", 0.8333, 0.1667, 0.1765], ["Ga", 0.0, 0.5, 0.2174], ["Ga", 0.1667, 0.8333, 0.2174], ["Ga", 0.0, 0.0, 0.2174], ["Ga", 0.1667, 0.3333, 0.2174], ["Ga", 0.3333, 0.6667, 0.2174], ["Ga", 0.3333, 0.1667, 0.2174], ["Ga", 0.5, 0.5, 0.2174], ["Ga", 0.6667, 0.8333, 0.2174], ["Ga", 0.5, 0.0, 0.2174], ["Ga", 0.6667, 0.3333, 0.2174], ["Ga", 0.8333, 0.6667, 0.2174], ["Ga", 0.8333, 0.1667, 0.2174], ["N", 0.1667, 0.6667, 0.2308], ["N", 0.3333, 1.0, 0.2308], ["N", 0.1667, 0.1667, 0.2308], ["N", 0.3333, 0.5, 0.2308], ["N", 0.5, 0.8333, 0.2308], ["N", 0.5, 0.3333, 0.2308], ["N", 0.6667, 0.6667, 0.2308], ["N", 0.8333, 1.0, 0.2308], ["N", 0.6667, 0.1667, 0.2308], ["N", 0.8333, 0.5, 0.2308], ["N", 0.0, 0.8333, 0.2308], ["N", 1.0, 0.3333, 0.2308], ["H", 0.3333, 1.0, 0.2522], ["H", 0.1667, 0.1667, 0.2522], ["H", 0.3333, 0.5, 0.2522], ["H", 0.5, 0.8333, 0.2522], ["H", 0.6667, 0.6667, 0.2522], ["H", 0.6667, 0.1667, 0.2522], ["H", 0.8333, 0.5, 0.2522], ["H", 0.0, 0.8333, 0.2522], ["H", 1.0, 0.3333, 0.2522], ["O", 0.5233, 0.8395, 0.675], ["O", 0.7832, 0.802, 0.8509], ["O", 0.9796, 0.5418, 0.8227], ["Ca", 0.8105, 0.6209, 0.7673], ["O", 0.3425, 0.1143, 0.7619], ["Ca", 0.1476, 0.5379, 0.9322], ["O", 0.4288, 0.932, 0.7963], ["O", 0.4189, 0.0898, 0.6746], ["Ca", 0.4496, 0.6287, 0.6967], ["Ca", 0.3931, 0.7369, 0.8188], ["Al", 0.9407, 0.183, 0.798], ["O", 0.083, 0.0958, 0.9207], ["O", 0.805, 0.1935, 0.8162], ["O", 0.7503, 0.0373, 0.8657], ["O", 0.2896, 0.4636, 0.9144], ["O", 0.8321, 0.6555, 0.9628], ["O", 0.9725, 0.9602, 0.9624], ["Ca", 0.6694, 0.1702, 0.934], ["O", 0.9014, 0.2971, 0.6937], ["Al", 0.3372, 0.0055, 0.6428], ["Ca", 0.7404, 0.3646, 0.8092], ["Ca", 0.832, 0.3364, 0.6527], ["Al", 0.258, 0.713, 0.8786], ["Al", 0.0959, 0.0232, 0.6995], ["O", 0.6775, 0.8191, 0.6268], ["O", 0.8274, 0.1598, 0.629], ["O", 0.0734, 0.5855, 0.8848], ["Ca", 0.4871, 0.6804, 0.9316], ["Al", 0.0303, 0.7175, 0.7107], ["Al", 0.018, 0.9797, 0.8001], ["O", 0.0368, 0.5169, 0.6275], ["Ca", 0.7884, 0.9951, 0.6638], ["O", 0.5956, 0.6115, 0.7359], ["O", 0.4582, 0.4756, 0.9578], ["O", 0.8905, 0.4664, 0.7704], ["Ca", 0.1114, 0.1339, 0.8732], ["O", 0.7677, 0.748, 0.9128], ["O", 0.8263, 0.455, 0.9183], ["O", 0.126, 0.1458, 0.7844], ["O", 0.2042, 0.6471, 0.7817], ["O", 0.8697, 0.6837, 0.7243], ["Al", 0.6852, 0.6745, 0.6412], ["O", 0.1872, 0.3651, 0.625], ["O", 0.3201, 0.6986, 0.9613], ["O", 0.26, 0.8072, 0.8498], ["O", 0.3272, 0.768, 0.9121], ["O", 0.1722, 0.7627, 0.7333], ["Al", 0.1892, 0.513, 0.639], ["Al", 0.3242, 0.8699, 0.9415], ["O", 0.9427, 0.0544, 0.8231], ["O", 0.0101, 0.5837, 0.6877], ["O", 0.2663, 0.172, 0.7079], ["O", 0.6738, 0.8048, 0.9617], ["O", 0.5398, 0.5132, 0.6259], ["Al", 0.6078, 0.0588, 0.8032], ["O", 0.1778, 0.9183, 0.6216], ["O", 0.3424, 0.6637, 0.6255], ["O", 0.0583, 0.0344, 0.7351], ["Al", 0.7332, 0.1734, 0.853], ["O", 0.0842, 0.8663, 0.69], ["Ca", 0.0731, 0.4306, 0.8494], ["Ca", 0.211, 0.2723, 0.6654], ["Al", 0.1707, 0.0134, 0.9428], ["O", 0.4664, 0.3626, 0.6737], ["Al", 0.4402, 0.2258, 0.6967], ["O", 0.2035, 0.487, 0.6751], ["O", 0.3662, 0.279, 0.9108], ["O", 0.6819, 0.3509, 0.9625], ["O", 0.3674, 0.1865, 0.6265], ["Al", 0.7242, 0.6817, 0.878], ["O", 0.0686, 0.3659, 0.8009], ["O", 0.1127, 0.4782, 0.732], ["Ca", 0.5956, 0.4177, 0.9132], ["Al", 0.3541, 0.4805, 0.8786], ["Ca", 0.8268, 0.2795, 0.7401], ["Al", 0.225, 0.1723, 0.7502], ["Al", 0.7671, 0.9404, 0.8383], ["O", 0.642, 0.9126, 0.8112], ["O", 0.8369, 0.6811, 0.6269], ["O", 0.6345, 0.1811, 0.7748], ["O", 0.8123, 0.5856, 0.8706], ["O", 0.5568, 0.2002, 0.8995], ["O", 0.8799, 0.8648, 0.7771], ["Ca", 0.3776, 0.8977, 0.7021], ["Al", 0.4265, 0.8232, 0.6455], ["O", 0.0184, 0.0738, 0.6741], ["O", 0.9907, 0.5089, 0.9646], ["O", 0.1732, 0.8625, 0.9615], ["O", 0.2835, 0.1687, 0.9619], ["O", 0.4642, 0.5877, 0.7883], ["Ca", 0.5842, 0.7954, 0.7638], ["Al", 0.3769, 0.1339, 0.8974], ["O", 0.3238, 0.6122, 0.863], ["O", 0.765, 0.8824, 0.7249], ["O", 0.2737, 0.0879, 0.8675], ["O", 0.3252, 0.3552, 0.7541], ["Al", 0.0005, 0.1331, 0.9482], ["O", 0.6855, 0.6912, 0.6778], ["Al", 0.0571, 0.4568, 0.6976], ["O", 0.587, 0.4074, 0.7749], ["Al", 0.8947, 0.982, 0.7495], ["O", 0.111, 0.9019, 0.8113], ["O", 0.5822, 0.1468, 0.8343], ["O", 0.5614, 0.2511, 0.7228], ["Al", 0.3064, 0.3363, 0.9395], ["O", 0.2829, 0.9879, 0.9198], ["O", 0.4008, 0.732, 0.7327], ["Al", 0.4902, 0.4893, 0.7621], ["Al", 0.5131, 0.3478, 0.6397], ["Ca", 0.0457, 0.7313, 0.6502], ["O", 0.6605, 0.3426, 0.6274], ["Ca", 0.2365, 0.885, 0.7746], ["Al", 0.0381, 0.5078, 0.7911], ["Ca", 0.2723, 0.3655, 0.8032], ["O", 0.1435, 0.3032, 0.9596], ["O", 0.4685, 0.9744, 0.6243], ["O", 0.2815, 0.8275, 0.6595], ["Al", 0.8134, 0.7939, 0.9471], ["Al", 0.2282, 0.6421, 0.745], ["Al", 0.7399, 0.7187, 0.713], ["Ca", 0.3443, 0.0191, 0.8328], ["O", 0.8545, 0.1471, 0.9585], ["Al", 0.8854, 0.4904, 0.8845], ["O", 0.2344, 0.3483, 0.8548], ["Al", 0.5239, 0.2338, 0.7587], ["Al", 0.8399, 0.5018, 0.9528], ["O", 0.8706, 0.1159, 0.7641], ["Ca", 0.0261, 0.7371, 0.845], ["O", 0.54, 0.5589, 0.8832], ["O", 0.8485, 0.3356, 0.8674], ["O", 0.4855, 0.9925, 0.9586]]}, "definitions": "The barrier for holes is the channel's valence edge less the insulator's, and that for electrons is the insulator's conduction edge less the channel's. By our own rule, the glass's valence edge passes over one filled level for every 20 anions, which in oxides usually puts it 0.2 to 0.7 eV under the highest, and with nitrogen can put it further. Its conduction edge passes over up to as many empty levels that are spread over fewer than ten atoms.", "run_times": ["r²SCAN and HSE06 on the channel's crystal (4 atoms): 11 s on 16 vCPUs (Intel Xeon).", "melt, quench and vibrations of the glass with PET-MAD, 6 runs (115 atoms): 2,714 to 8,484 s each on 4 vCPUs (AMD EPYC).", "r²SCAN relaxation of the glass in the DFT code, 6 runs (115 atoms): 103 to 380 s each on 16 vCPUs (AMD EPYC, Intel Xeon).", "levels of the glass in the DFT code, once with HSE06 and twice with dielectric-dependent PBE0, 6 runs (115 atoms): 197 to 491 s each on 16 vCPUs (AMD EPYC, Intel Xeon).", "melt and quench of the insulator on the channel with PET-MAD, 10 runs (299 atoms): 815 to 3,025 s each on 16 vCPUs (AMD EPYC, Intel Xeon).", "r²SCAN relaxation of the stack in the DFT code, 10 runs (389 atoms): 316 to 1,166 s each on 16 vCPUs (AMD EPYC, Intel Xeon)."]}